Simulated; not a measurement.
{"material": "amorphous C₅₁H₄₉ at 2.168 g/cm³", "nominal_atomic_percent": {"C": 51.0, "H": 49.0}, "how_its_cells_were_made": "Learned potentials (NEPs) cooled 6 melts of about 151 atoms (starting temperature 4000 K) at 8.8 to 35 K/ps, at the stated density. Of several coolings of each, the amorphous one of lowest energy was annealed by the learned potential PET-MAD. The amorphous ones were 6 from NEP89. VASP, in r²SCAN+rVV10 without spin, then relaxed each glass's atoms at 0 K. Springs hindered gas molecules from forming while it was hot. The density is an input. So fast a quench leaves far more dangling bonds than a real film has, and the composition may really crystallise or unmix.", "cell": "Number 5 of 6. One cell's values scatter about the glass's.", "atoms_in_the_cell": {"C": 77, "H": 74}, "structure": {"method": "A learned potential's quench, last relaxed in r²SCAN+rVV10 by our DFT code.", "cubic_cell_side_angstrom": 9.148, "positions_angstrom": {"C": [[3.72, 8.82, 6.36], [0.32, 3.85, 8.16], [2.01, 2.1, 8.09], [3.56, 3.15, 0.53], [2.63, 4.35, 7.49], [1.59, 4.48, 8.62], [4.33, 5.07, 3.73], [4.21, 1.78, 4.46], [6.56, 1.52, 1.99], [6.52, 4.89, 7.56], [8.31, 5.77, 3.48], [8.79, 1.47, 7.84], [7.71, 0.7, 2.34], [8.95, 3.22, 5.36], [6.89, 6.34, 7.69], [3.45, 1.81, 3.17], [4.79, 3.04, 5.06], [3.49, 8.49, 7.77], [3.22, 3.89, 1.83], [0.2, 6.2, 0.43], [7.4, 5.57, 4.7], [2.58, 3.77, 5.19], [5.85, 0.66, 7.1], [1.77, 8.29, 3.3], [1.68, 9.0, 0.24], [8.49, 3.91, 0.08], [4.49, 4.33, 2.46], [7.45, 3.64, 2.74], [1.5, 1.37, 4.85], [4.49, 8.52, 8.65], [4.46, 5.22, 6.05], [2.53, 2.95, 2.78], [0.68, 2.5, 7.65], [2.61, 6.73, 9.03], [1.47, 6.82, 3.24], [1.44, 5.81, 0.06], [3.42, 1.63, 0.68], [8.1, 1.48, 0.0], [4.27, 8.13, 0.86], [6.9, 2.87, 1.6], [0.54, 3.55, 6.61], [2.6, 3.36, 8.56], [4.02, 1.25, 1.96], [0.37, 6.38, 4.14], [0.9, 0.47, 5.61], [2.86, 1.02, 4.33], [0.75, 2.56, 4.36], [5.84, 8.64, 8.07], [1.78, 4.33, 6.3], [7.35, 8.54, 2.93], [2.04, 1.3, 0.18], [5.23, 4.41, 7.0], [5.16, 0.02, 5.94], [8.72, 0.77, 1.2], [8.77, 7.57, 0.25], [2.19, 8.04, 8.3], [1.81, 3.55, 3.94], [2.93, 8.66, 4.14], [5.97, 7.38, 7.15], [0.35, 8.69, 0.89], [5.4, 0.93, 1.79], [3.96, 4.31, 4.97], [6.14, 7.81, 2.43], [5.97, 7.93, 5.77], [5.44, 3.02, 6.45], [5.11, 8.71, 1.86], [3.33, 7.22, 1.11], [3.88, 5.07, 7.38], [5.37, 5.21, 1.64], [5.23, 1.96, 7.47], [8.39, 5.15, 0.91], [7.86, 2.82, 0.49], [3.11, 7.86, 5.39], [8.65, 0.12, 5.56], [3.85, 5.91, 8.57], [8.51, 4.67, 2.42], [5.28, 0.77, 4.64]], "H": [[0.72, 5.65, 4.84], [8.03, 1.66, 7.11], [5.02, 3.42, 2.69], [4.9, 6.11, 5.7], [0.33, 4.2, 2.44], [6.27, 5.38, 2.18], [8.33, 8.69, 6.42], [4.58, 3.37, 0.23], [5.65, 3.17, 4.4], [2.55, 4.72, 1.64], [4.09, 1.23, 9.1], [7.83, 2.94, 3.46], [8.05, 2.64, 5.53], [5.67, 2.32, 8.41], [7.98, 5.68, 5.61], [3.79, 8.45, 3.51], [7.95, 0.91, 5.35], [6.26, 1.26, 4.61], [2.06, 8.7, 2.35], [0.03, 7.18, 4.78], [6.84, 4.65, 4.81], [6.63, 4.43, 8.53], [1.39, 4.49, 3.62], [7.92, 6.46, 7.35], [5.61, 4.86, 0.65], [8.64, 7.79, 8.34], [6.6, 8.65, 8.83], [0.55, 8.29, 1.86], [7.4, 5.56, 0.82], [0.08, 0.5, 7.67], [3.19, 6.8, 2.08], [5.29, 0.05, 3.86], [5.32, 5.45, 3.96], [6.7, 6.37, 4.71], [6.63, 4.1, 3.24], [5.0, 6.96, 7.21], [1.73, 2.48, 2.21], [6.41, 7.19, 1.58], [5.49, 7.33, 5.02], [2.35, 8.74, 1.03], [6.85, 0.83, 6.78], [4.9, 6.16, 1.53], [2.33, 6.25, 3.52], [5.77, 7.12, 3.18], [0.21, 2.28, 3.46], [6.02, 3.32, 1.2], [3.75, 7.03, 5.19], [7.77, 7.57, 0.67], [1.23, 6.5, 2.23], [6.95, 8.15, 5.41], [6.91, 6.55, 8.74], [6.51, 2.99, 6.25], [7.8, 6.5, 2.89], [1.36, 1.85, 0.8], [1.47, 8.83, 6.03], [8.64, 4.11, 4.87], [2.19, 7.4, 5.76], [0.29, 1.46, 1.63], [4.18, 1.84, 7.62], [7.16, 8.72, 3.96], [2.56, 1.66, 7.28], [3.85, 5.18, 0.2], [7.14, 1.01, 9.0], [1.45, 7.81, 7.54], [1.52, 5.39, 6.17], [3.18, 0.6, 6.23], [0.88, 8.83, 3.58], [8.2, 1.2, 3.18], [2.75, 2.79, 5.62], [7.3, 4.41, 6.98], [3.74, 5.97, 3.6], [8.23, 7.93, 2.89], [4.75, 6.44, 8.74], [8.59, 8.6, 4.71]]}}, "density": {"method": "It's an input.", "g_per_cm3": 2.17}, "pressure": {"method": "The static pressure at that density, in r²SCAN+rVV10 by our DFT code.", "known_error": "It was within 1.5 GPa of VASP's in 19 films. It depends on the quench, and isn't a prediction of a deposited film's stress.", "caution": "Some of these results are doubtful; see the notes after them.", "gpa": 27.2, "notes_on_the_results": {"caution": ["At this density the quenched network is strongly compressed, so the values below aren't those of a film that is free of stress."]}}, "thermal_conductivity": {"method": "Calculated by the harmonic theory of Allen and Feldman, in r²SCAN+rVV10 without spin, by our plane-wave PAW DFT code. That relaxed the cell's atoms again at its volume, to 0.003 eV/Å, and found its force constants by perturbation theory, at 500 eV and the k-point (¼, ¼, ¼). They were interpolated to 4×4×4 wavevectors, with the long-ranged forces of the Born charges. A mode's diffusivity sums its couplings to the others by the heat flux, and we gave that sum's delta function a Gaussian's standard deviation of 2.7 meV, which is four spacings of the lower half of the modes. The modes have Bose–Einstein statistics, and the structure is frozen at every temperature. Anharmonicity, the long free paths of sound waves, any electrons' heat and a film's interfaces are left out.", "known_error": "It failed its check, and can read far too low. For 17 films of silicon nitride, silicon and carbon at room temperature, it gave a median 0.7 of the measured value, and 0.4 to 1.0 for eight in ten. It told them apart no better than one constant does. Hydrogenated silicon came out at a third of the measured value, and a bulk diamond-like carbon at under a tenth. Three carbon films read 0.8 to 1.5 at room temperature, and 0.4 to 0.9 at 100 K.", "cautions": ["Some of these results are doubtful; see the notes after them."], "at_300_k_w_per_m_k": 1.25, "along_x_y_and_z_at_300_k_w_per_m_k": [1.09, 1.42, 1.23], "by_temperature_w_per_m_k": {"100 K": 0.384, "150 K": 0.648, "200 K": 0.881, "250 K": 1.08, "300 K": 1.25, "400 K": 1.51, "500 K": 1.69, "600 K": 1.83}, "notes_on_the_results": {"cautions": ["In this cell, halving or doubling the Gaussian changes the value at 100 K by 15%.", "It had an imaginary mode of 20.6 cm⁻¹ at Γ, and was pushed along that and relaxed again."]}}, "dielectric_response": {"method": "Perturbation theory in r²SCAN+rVV10 by our DFT code, on a shifted 2×2×2 mesh, with the ions' part from the harmonic modes at Γ. One soft mode can dominate that part in a cell.", "known_error": "These weren't checked against measurements, and defect levels in a quenched cell's gap can inflate them. In 16 cells the electronic constant was a median 7% above that of a method in VASP, and the static one 11%.", "electronic_dielectric_constant": 4.48, "static_dielectric_constant": 4.64, "mean_born_charges_e": {"C": -0.02, "H": 0.02}}, "run_times": ["r²SCAN+rVV10 relaxation, perturbation theory with a field and Allen–Feldman sums in our DFT code (151 atoms): 1,150 s on 16 vCPUs (AMD EPYC)."]}